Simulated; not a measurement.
{"formula": "CsV(C2O4)2·6H2O", "space_group": "C2/m", "property": "orbital make-up of the electronic states", "method": {"name": "r²SCAN+U+rVV10 (U = 1 eV on V), with Löwdin's projections of the states", "program": "our DFT code", "known_error": "In our tests on eleven compounds of Cr to Ni, VASP's U, which acts on other orbitals than our DFT code's, gave the d states 1 to 9 points more of the valence edge, in one made the lowest empty state another band's, and moved the d states' centre up by up to 0.4 eV and the anion's p down by up to 0.6 in the five where those were compared, while another choice of orbitals often changes a share by 10 to 60% of itself."}, "notes": ["Our DFT code projects the states on free atoms' orbitals, made orthogonal by Löwdin's method, and our own script averages over energy, so counts and shares are approximate.", "A shell's centre is the mean energy of the middle 80% of its filled states, over all its element's atoms, and its marks are the means around their 10% and 90% points. Its count includes its share of the bonds, so a formally empty shell has one too.", "Energies are from the valence-band top, and states are counted down to −12 eV, or −17 for Cs 5p. A shell may have gaps between its marks, so its centre is a mean and needn't be a level. Weight in a distant band can pull a mark far out, and the centre too.", "The U lowers the filled states of the shell that it acts on and raises the empty ones, so these figures depend on its size.", "The shares of the highest filled and the lowest empty state are means over any states that are degenerate with them. Those within 0.3 eV can differ, since a flatter band nearby can outweigh that state.", "The rest of the states lies in shells that aren't named, such as most elements' outer s, or in no orbital, as between the atoms. Most metals' empty p shells aren't projected on, so their neighbours' counts and shares take in part of that weight.", "The empty d shell of Cs isn't projected on, so the other atoms' shares take in part of that weight.", "These states are calculated without spin–orbit coupling, which would split Cs 5p.", "The remaining notes are on the crystal's structure and ground state.", "In our tests on oxides, the gap in r²SCAN with a U missed measured ones by 0.5 eV on average, and was about as often too wide as too narrow.", "r²SCAN+U+rVV10 can choose the wrong magnetic order, or give one to a crystal that really has none."], "caution": "Some of these results are doubtful; see the notes after them.", "structure": {"cell": {"a": 8.809, "b": 7.402, "c": 10.278, "beta": 100.51}, "sites": [["Cs", "2a", 0, 0, 0], ["V", "2d", 0, 0.5, 0.5], ["H", "4i", 0.1975, 0, 0.4758], ["H", "4i", 0.2814, 0, 0.6407], ["H", "8j", 0.0051, 0.107, 0.3427], ["H", "8j", 0.2328, 0.3931, 0.1706], ["C", "8j", 0.1314, 0.3958, 0.762], ["O", "4i", 0.0705, 0, 0.342], ["O", "4i", 0.2937, 0, 0.5447], ["O", "4i", 0.3115, 0, 0.7939], ["O", "8j", 0.073, 0.3248, 0.6499], ["O", "8j", 0.186, 0.312, 0.8631]], "relaxed_in": "r²SCAN+U+rVV10 (U = 1 eV on V)", "starting_structure": "a calculated one from the Materials Project"}, "values": {"filled_shells": {"Cs 5p": {"electrons_per_atom": 6.0, "centre_eV": -6.81, "lower_mark_eV": -7.4, "upper_mark_eV": -6.0}, "V 3d": {"electrons_per_atom": 3.1, "centre_eV": -1.91, "lower_mark_eV": -7.0, "upper_mark_eV": 0.0}, "H 1s": {"electrons_per_atom": 0.4, "centre_eV": -8.05, "lower_mark_eV": -9.1, "upper_mark_eV": -4.9}, "C 2p": {"electrons_per_atom": 1.9, "centre_eV": -7.23, "lower_mark_eV": -11.7, "upper_mark_eV": -3.6}, "O 2p": {"electrons_per_atom": 4.8, "centre_eV": -4.47, "lower_mark_eV": -8.5, "upper_mark_eV": -1.8}}, "shares_within_0.3_eV_of_the_valence_band_top_percent": {"V 3d": 74, "O 2p": 21, "C 2p": 2, "H 1s": 1, "the rest": 2}, "shares_within_0.3_eV_of_the_conduction_band_bottom_percent": {"V 3d": 85, "O 2p": 12, "C 2p": 1, "the rest": 1}, "shares_of_the_highest_filled_state_percent": {"V 3d": 75, "O 2p": 21, "C 2p": 2, "H 1s": 1, "the rest": 1}, "shares_of_the_lowest_empty_state_percent": {"V 3d": 85, "O 2p": 12, "C 2p": 1, "the rest": 2}, "other_spins_edge_below_the_valence_band_top_eV": 1.03, "other_spins_edge_above_the_conduction_band_bottom_eV": 0.85, "top_and_bottom_have_opposite_spins": false}, "ground_state": {"method": "r²SCAN+U+rVV10", "program": "our DFT code", "energy_above_hull_meV_per_atom": 26, "magnetic_order": "ferromagnetic", "kind_of_order_is_decided_in_this_method": false}, "notes_on_the_results": {"notes": ["What a shell has below the lowest energy that is counted, as in the 2s bands of N, O and F, is left out, so its count can be short. That limit may run through a band here, so the marks and centres of C 2p may depend on it.", "The highest energy at which Cs 5p holds most of the states is −6.89 eV, with no empty range between that and the next filled states.", "The remaining notes are on the crystal's structure and ground state.", "The crystal's relaxation began in space group C2 with 32 atoms in the primitive cell, and ended within 0.03 Å of the higher symmetry of space group C2/m.", "The magnetic order is undecided, since the lowest states are too close to rank with confidence.", "The electrons with a U may settle in several states, and this is the lowest that a search found in this cell."]}, "run_times": {"this_property": ["Our DFT code, r²SCAN+U+rVV10 single point with density of states (32 atoms, 75 k-points, 600-point k-mesh for the density of states, spin-polarised): 4.3 min on 16 vCPUs (Intel Xeon)."]}}